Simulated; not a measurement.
{"formula": "Cu2CoTe3", "space_group": "C2/m", "property": "Bader charges", "method": {"name": "r²SCAN, with Bader's analysis of the density", "program": "our DFT code", "known_error": "In our tests on over 100 crystals, our DFT code's and VASP's mean charges of an element differed by 0.01 e in the median, and by about 0.3 e at most, in perchlorates, where our DFT code's match a calculation with all the electrons."}, "notes": ["Sites are numbered by element in the order of the structure's list, and are given only where an element's atoms differ by 0.05 e or more.", "A Bader charge is not an oxidation state: in a salt it's usually smaller, and in an alloy it also counts how the atoms share the space.", "Our own script averages the atoms' charges, and gives any maximum of the density on a bond between two like atoms of a non-metal or metalloid to those atoms.", "Electrons between the atoms, as in an electride, count as an atom's unless the density has a maximum there.", "The values leave out spin–orbit coupling."], "caution": "The crystal's structure or ground state is in some doubt; see the notes after the results.", "values": {"mean_charges_e": {"Cu": 0.18, "Co": 0.24, "Te": -0.2}, "charges_of_unlike_sites_e": {"Te1": -0.19, "Te2": -0.17, "Te3": -0.24}, "mean_basin_volumes_Å3": {"Cu": 14.9, "Co": 12.2, "Te": 30.1}}, "structure": {"cell": {"a": 19.873, "b": 3.936, "c": 6.791, "beta": 95.71}, "sites": [["Cu", "4i", 0.0293, 0, 0.1672], ["Cu", "4i", 0.2871, 0, 0.5689], ["Co", "4i", 0.3348, 0, 0.9442], ["Te", "4i", 0.1018, 0, 0.8693], ["Te", "4i", 0.245, 0, 0.1995], ["Te", "4i", 0.4142, 0, 0.6525]], "relaxed_in": "r²SCAN", "starting_structure": "a calculated one from the Alexandria database"}, "ground_state": {"method": "r²SCAN", "program": "our DFT code", "energy_above_hull_meV_per_atom": 99, "magnetic_order": "none", "kind_of_order_is_decided_in_this_method": false}, "notes_on_the_results": {"notes": ["The remaining notes are on the crystal's structure and ground state.", "The magnetic order is undecided, since the lowest states are too close to rank with confidence."]}, "run_times": {"this_property": ["Our DFT code, r²SCAN single point with Bader charges (12 atoms, 360 k-points): 41 s on 16 vCPUs (Intel Xeon)."]}}